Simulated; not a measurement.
{"formula": "YSc3O6", "space_group": "Ia-3", "property": "Seebeck coefficient against doping and temperature", "of": {"carriers": "holes"}, "method": {"name": "Boltzmann equation at a constant relaxation time, on r²SCAN's bands with spin–orbit coupling", "program": "The DFT code and BoltzTraP2 26.3.1"}, "notes": ["BoltzTraP2 interpolated the bands from 43 k-points that symmetry leaves distinct, and misses further points near the edges by about 3 meV.", "Each mass is that of one parabolic band with as many holes and the same conductivity or Seebeck coefficient.", "While one sign of carrier conducts, the coefficient depends on how the relaxation time changes with energy, and not on its length. The second set of values has scattering in proportion to the density of states, which in doped crystals missed measurements by more, nearly always falling short, and sometimes had the wrong sign.", "Doping only moves the Fermi level in the static crystal's bands, which is crude at 10²¹ per cm³. Phonon drag and polarons are left out, and whether the crystal can be so doped or so heated isn't calculated.", "The remaining notes are on the crystal's structure and ground state.", "The gap in r²SCAN is typically 20 to 30% too narrow, by our tests."], "caution": "Some of these results are doubtful; see the notes after them.", "structure": {"cell": {"a": 10.032}, "sites": [["Y", "8a", 0, 0, 0], ["Sc", "24d", 0.2804, 0, 0.25], ["O", "48e", 0.1022, 0.1484, 0.6318]], "relaxed_in": "r²SCAN", "starting_structure": "an ordered model of a disordered alloy, made by putting other elements into a structure from the Materials Project or the Crystallography Open Database and relaxing it with the learned potential PET-OMat"}, "values": {"net_doping_per_cm3": [1e+18, 1e+19, 1e+20, 1e+21], "seebeck_coefficient_microvolt_per_K": {"300 K": [735, 537, 338, 144], "600 K": [791, 593, 394, 196], "900 K": [822, 623, 425, 226]}, "seebeck_coefficient_with_scattering_by_density_of_states_microvolt_per_K": {"300 K": [706, 508, 310, 124], "600 K": [769, 571, 373, 176], "900 K": [798, 600, 401, 202]}, "conductivity_over_relaxation_time_1e18_per_ohm_m_s": {"300 K": [0.0083, 0.083, 0.83, 8.4], "600 K": [0.0077, 0.077, 0.77, 7.4], "900 K": [0.0066, 0.066, 0.65, 6.3]}, "fermi_level_below_the_valence_band_top_eV": {"300 K": [-0.16, -0.1, -0.04, 0.04], "600 K": [-0.37, -0.25, -0.13, 0.01], "900 K": [-0.6, -0.42, -0.24, -0.05]}, "conductivity_mass_in_electron_masses": {"300 K": [3.4, 3.4, 3.4, 3.3], "600 K": [3.7, 3.7, 3.7, 3.8], "900 K": [4.3, 4.3, 4.3, 4.5]}, "seebeck_mass_in_electron_masses": {"300 K": [6.5, 6.5, 6.4, 5.8], "600 K": [5.0, 5.0, 5.0, 4.6], "900 K": [4.2, 4.2, 4.2, 4.0]}, "highest_power_factor_over_relaxation_time_1e10_W_per_m_K2_s": {"300 K": 18, "600 K": 29, "900 K": 32}, "doping_at_that_power_factor_per_cm3": {"300 K": 8e+20, "600 K": 1e+21, "900 K": 1e+21}, "seebeck_coefficient_at_that_power_factor_microvolt_per_K": {"300 K": 166, "600 K": 196, "900 K": 226}, "gap_of_these_bands_eV": 4.17}, "ground_state": {"method": "r²SCAN", "program": "dft", "energy_above_hull_meV_per_atom": 33, "magnetic_order": "none"}, "notes_on_the_results": {"notes": ["The bands have a gap of 4.17 eV, against a gap of 4.18 eV without spin–orbit coupling.", "Within 0.3 eV of their top, the valence bands have maxima at H (one valley), at Γ (one valley, 0.05 eV lower), at Γ (one valley, 0.08 eV lower), at H (one valley, shared by 3 bands, 0.20 eV lower) and further off at other points. Valleys with a barrier of under 15 meV between them count as one.", "The highest power factor is sought among the dopings of 10¹⁷ to 10²¹ per cm³ that give the coefficient the carriers' own sign, and leave the Fermi level within 0.5 eV of the gap. At 600 and 900 K it is still rising at one of those limits."], "on_the_method": {"known_error": "In our only tests with gaps over 1 eV in r²SCAN, on three oxides and TiCoSb, whose gaps reach 2.2 eV, it fell short of all 14 measured coefficients, typically by a third."}}, "run_times": {"this_property": ["r²SCAN+SOC single point with band energies, 2 runs (40 atoms, 3×3×3 k-mesh): 29 s (bands at 11 k-points) and 1.8 min (bands at 68 k-points) on 16 vCPUs (AMD EPYC).", "BoltzTraP2, band interpolation and Boltzmann transport (40 atoms, 33 bands, 43 irreducible k-points): 5 s on 4 vCPUs (AMD EPYC).", "BoltzTraP2, band interpolation and search for valleys (40 atoms, 33 bands, 43 irreducible k-points): 2 s on 4 vCPUs (AMD EPYC).", "Together these used 36 vCPU-minutes."]}}